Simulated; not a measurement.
{"formula": "Li2AgCuF6", "space_group": "P2_1/c", "property": "magnetic ordering temperature, exchange couplings and magnons", "method": {"name": "r²SCAN+U (U = 3 eV on Cu) fit to collinear orders' energies, with a classical Monte Carlo", "program": "The DFT code and UppASD 6.0.2", "known_error": "Our tests had too few crystals with such spins to give its error."}, "notes": ["The couplings are from the energies of collinear orders, with the relaxed crystal held. 13 runs were made, in cells of up to 40 atoms. The k-meshes have 24 to 48 points.", "The Curie–Weiss temperature is much rougher than an ordering temperature, and can have the wrong sign where couplings compete.", "With the same couplings, quantum spins S would have mean-field and Curie–Weiss temperatures (S + 1)/S times as large as these classical ones.", "With a U the couplings and magnons may still be too strong. Classical spins order too low, which can hide that in the temperature.", "The remaining notes are on the crystal's structure and ground state.", "r²SCAN+U can choose the wrong magnetic order, or give one to a crystal that really has none.", "Where Cu is beyond divalent, the gap and the moments can be false: r²SCAN with a U gave both to LaCuO₃, whose films are paramagnetic metals (Wang et al., arXiv:2504.07369, 2025)."], "caution": "Some of these results are doubtful; see the notes after them.", "values": {"neel_temperature_K": null}, "structure": {"cell": {"a": 5.182, "b": 5.412, "c": 9.228, "beta": 120.54}, "sites": [["Li", "4e", 0.2315, 0.0319, 0.7155], ["Ag", "2a", 0, 0, 0], ["Cu", "2d", 0.5, 0, 0.5], ["F", "4e", 0.1894, 0.6691, 0.372], ["F", "4e", 0.1445, 0.1546, 0.4692], ["F", "4e", 0.4587, 0.1509, 0.3018]], "relaxed_in": "r²SCAN+U (U = 3 eV on Cu)", "starting_structure": "a calculated one from the Alexandria database"}, "ground_state": {"method": "r²SCAN+U", "program": "dft", "energy_above_hull_meV_per_atom": 34, "magnetic_order": "antiferromagnetic"}, "notes_on_the_results": {"notes": ["Without a U, this fit gave KCuF₃ five times its measured temperature, so with spins on Cu none of the figures below is given as a value.", "They are fitted to E = −Σ J e·e over pairs of unit vectors, so a positive J favours parallel spins. There are 7 couplings, out to 5.3 Å, which take in those of longer bonds. Of the couplings, 3 are too small to tell from none, and taken as none. The fit misses the energies by 0.16 meV per spin, where those energies span 34 meV per spin. The spins are Ag 1.0 and Cu 1.0 μB, by the orders' net moments. Divalent silver is like divalent copper, for which KCuF₃ came out over four times too warm, and it has hardly been tested here.", "The chief couplings in meV, each with the first atom's number of such neighbours and how their spins lie: Ag–Cu −14.7 (2 at 3.75 Å, opposed), +2.1 (2 at 3.75 Å, parallel), −0.18 (2 at 3.98 Å, half opposed); Ag–Ag −0.7 (2 at 5.18 Å, opposed).", "All of one atom's couplings add up to: Ag +35.0, Cu +33.6 meV. In such a sum each counts as positive where it favours this order. In the model, parallel spins lie 30 meV per spin above this order, with the structure held.", "This order isn't quite stable in the model, but cooling it in UppASD finds nothing that is lower by a thousandth of its energy.", "In a classical Monte Carlo (UppASD) it orders at 36 K, against 133 K in mean field. In one direction its order has next to no stiffness, since its layers or chains are hardly coupled or since couplings cancel, and a lone layer or chain of such spins never quite orders. So the Monte Carlo's figure is only an estimate: the temperature at which the order spreads across the finite sample that was simulated, or across one of its layers. Whether and where the real crystal orders would depend on its anisotropy and on quantum fluctuations, which are left out. The Curie–Weiss temperature is −101 K for these classical spins.", "Magnons, by UppASD's linear spin-wave theory without anisotropy: their band is 77 meV wide, and long waves travel at 26 km/s in the fastest direction. The long waves' speed in the slowest direction couldn't be settled.", "The remaining notes are on the crystal's structure and ground state.", "The crystal has moments on Ag, which has no U, and in our tests on such compounds the gap in r²SCAN+U was typically a third of HSE06's."]}, "run_times": {"this_property": ["r²SCAN+U single point, 11 runs (spin-polarised): from 12 s (20 atoms, 48 k-points) to 39 s (40 atoms, 24 k-points) on 16 vCPUs, summing to 4.6 min.", "r²SCAN+U single point, 2 runs (20 atoms, 48 k-points, spin-polarised): 36 to 37 s each on 4 vCPUs (Intel Xeon).", "UppASD, classical Heisenberg Monte Carlo temperature scan with the model's ground state and spin waves (8 spins and 28 couplings per cell, supercells of some thousands of spins): 46 s on 16 vCPUs (AMD EPYC).", "Together these used 90 vCPU-minutes."]}}